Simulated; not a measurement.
{"formula": "GdFe5P3", "space_group": "Pnma", "property": "Mössbauer parameters", "of": {"nucleus": "155Gd"}, "method": {"name": "r²SCAN", "program": "dft", "known_error": "In our tests its isomer shifts missed 17 measured ones by 0.02 mm/s on average, of a range of 0.7."}, "notes": ["The parameters are for atoms at rest. Velocities are for the γ ray of 86.5 keV. The coupling is eQVzz, for the ground level's tabulated quadrupole moment Q of +1270 mb (Stone, IAEA, INDC(NDS)-0833, 2021).", "The isomer shift is against a source in SmPd₃, from the density at the nucleus by a straight line that is fitted to the measured shifts of 17 sites. Thirteen of those sites are in closely related silicides, and none is in an oxide. In our tests on three metals, Vzz was 0.4 to 1.6 times the measured one.", "Spin–orbit coupling is left out, which can move the gradients at and beside Gd. In our tests it moved some heavy elements' by next to nothing, and Bi's in Bi₂Se₃ by over half.", "The gradients are those of the magnetic state, whose order, uneven filling of the orbitals or slight distortion can give a site a gradient or an asymmetry that the structure's symmetry forbids.", "The remaining notes are on the crystal's structure and ground state.", "r²SCAN puts the magnetic metals Cr, Fe and Co too low in energy beside many of their compounds, so one that has been made can seem unstable, most of all where that element is among its competing phases.", "r²SCAN can give a metal moments that are too large, or that the real one lacks, and can choose the wrong order."], "structure": {"cell": {"a": 12.338, "b": 3.637, "c": 10.788}, "sites": [["Gd", "4c", 0.2076, 0.25, 0.0879], ["Fe", "4c", 0.1823, 0.25, 0.7906], ["Fe", "4c", 0.1895, 0.25, 0.3814], ["Fe", "4c", 0.4354, 0.25, 0.9639], ["Fe", "4c", 0.4774, 0.25, 0.2204], ["Fe", "4c", 0.4967, 0.25, 0.5901], ["P", "4c", 0.1151, 0.25, 0.5889], ["P", "4c", 0.3779, 0.25, 0.7641], ["P", "4c", 0.3799, 0.25, 0.4115]], "relaxed_in": "r²SCAN", "starting_structure": "a calculated one from the Materials Project"}, "values": {"sites": {"Gd": {"isomer_shift_mm_per_s": 0.53, "quadrupole_coupling_mm_per_s": -1.38, "Vzz_1e21_V_per_m2": -3.14, "asymmetry": 0.59, "Vzz_axis": "at 40° to its shortest bond (to P)"}}}, "ground_state": {"method": "r²SCAN", "program": "dft", "energy_above_hull_meV_per_atom": 21, "magnetic_order": "antiferromagnetic"}, "notes_on_the_results": {"notes": ["No hyperfine field is given, since in our tests at Eu and Gd its contact part was 3 to 8 times the whole measured field."]}, "run_times": {"this_property": ["r²SCAN single point with electric field gradients, with its SCF unconverged, 2 runs (36 atoms, spin-polarised): 20 min (108 k-points) and 43 min (224 k-points) on 16 vCPUs (Intel Xeon).", "r²SCAN single point with electric field gradients, 2 runs (36 atoms, spin-polarised): 4.8 min (108 k-points) and 9.9 min (224 k-points) on 16 vCPUs (Intel Xeon).", "Together these used 21 vCPU-hours."]}}